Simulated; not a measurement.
{"formula": "YTaC2", "space_group": "Pnma", "property": "electric field gradients and quadrupole couplings", "method": {"name": "r²SCAN", "program": "dft", "known_error": "In our tests on 74 crystals, 83 quadrupole couplings of various elements lay typically 10% from the measured ones, and within 25% four times in five, though small ones can be far off."}, "notes": ["The gradients are for atoms at rest. Vzz is the tensor's principal value of largest size. A coupling is the size of eQVzz/h, for the isotope's tabulated quadrupole moment Q (Stone, IAEA, INDC(NDS)-0833, 2021). A site's number counts its element's sites in the structure's order.", "Spin–orbit coupling is left out, which can move the gradients at and beside Ta. In our tests it moved some heavy elements' by next to nothing, and Bi's in Bi₂Se₃ by over half."], "caution": "Some of these results are doubtful; see the notes after them.", "values": {"sites": {"Y": {"Vzz_1e21_V_per_m2": 2.55, "asymmetry": 0.7}, "Ta": {"Vzz_1e21_V_per_m2": 19.6, "asymmetry": 0.56, "Vzz_axis": "along b", "isotope": "181Ta", "quadrupole_coupling_size_MHz": 1502, "highest_NQR_line_MHz": 311}, "C1": {"Vzz_1e21_V_per_m2": -2.55, "asymmetry": 0.63}, "C2": {"Vzz_1e21_V_per_m2": -1.17, "asymmetry": 0.9}}}, "structure": {"cell": {"a": 5.752, "b": 3.5, "c": 11.032}, "sites": [["Y", "4c", 0.0854, 0.25, 0.14], ["Ta", "4c", 0.4045, 0.25, 0.8924], ["C", "4c", 0.1488, 0.25, 0.7523], ["C", "4c", 0.2193, 0.25, 0.4816]], "relaxed_in": "r²SCAN", "starting_structure": "a calculated one from the Alexandria database"}, "ground_state": {"method": "r²SCAN", "program": "dft", "energy_above_hull_meV_per_atom": 33, "magnetic_order": "none"}, "notes_on_the_results": {"notes": ["By Löwdin's projections, Ta's d orbitals hold 3.64 electrons, and dxy + dx²−y² − (dxz + dyz)/2 − dz² is +0.04, with z along the axis of Vzz. These counts move charge from anions to cations, so they compare only between sites with like neighbours, and to about 0.03 electron. A positive imbalance makes Vzz more positive, but uneven p orbitals, which aren't counted, often outweigh it.", "At Y, C1 and C2, a coarser mesh of k-points may change the gradient by up to a quarter, or by 0.04 × 10²¹ V/m² where it is small.", "Where the asymmetry is near 1, Vzz's sign and axis say little.", "The remaining notes are on the crystal's structure and ground state.", "The crystal lies 33 meV per atom above another structure of this formula, one from Alexandria in space group R-3m."]}, "run_times": {"this_property": ["r²SCAN single point with electric field gradients, 2 runs (16 atoms): 11 s (832 k-points) and 13 s (420 k-points) on 16 vCPUs.", "r²SCAN single point (16 atoms, 420 k-points): 11 s on 16 vCPUs (AMD EPYC).", "Together these used 9.3 vCPU-minutes."]}}